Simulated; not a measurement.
{"formula": "CuGa2AsS2", "space_group": "I-4m2", "property": "infrared spectrum", "method": {"name": "r²SCAN, from the harmonic vibrations at Γ and the Born charges", "program": "dft", "known_error": "In our tests of r²SCAN on 200 measured infrared and Raman lines of 41 crystals, half of the frequencies were within 1.6% and nine in ten within 7%, soft ones worst, but no intensity was compared with a measurement."}, "notes": ["By symmetry, the optical modes are 2A1, seen in Raman spectra alone; and 3B2 + 5E, seen in both Raman and infrared spectra.", "Only a few kinds of bond are examined in naming a mode's motion, so it may also stretch others.", "The lines are at their harmonic, transverse frequencies. Stability away from Γ wasn't calculated. Intensities are areas, averaged over directions and for a mole of the formula as it's written. A relative one has the largest as 100, and is null where symmetry forbids the line. Brackets give the direction of the field that is absorbed. Only the main shares of the kinetic energy are given.", "The remaining notes are on the crystal's structure and ground state.", "r²SCAN puts Cu's and Ag's filled d levels too high, so such a compound's gap is typically 0.6 to 1.1 eV too narrow, and can close."], "structure": {"cell": {"a": 3.841, "c": 16.24}, "sites": [["Cu", "2a", 0, 0, 0], ["Ga", "4e", 0, 0, 0.3393], ["As", "2c", 0, 0.5, 0.25], ["S", "4f", 0, 0.5, 0.5782]], "relaxed_in": "r²SCAN", "starting_structure": "a calculated one, made by putting other elements into a structure from the Materials Project or the Crystallography Open Database and relaxing it with the learned potential PET-OMat"}, "values": {"infrared_active_lines": 8, "strongest_line_cm-1": 274, "its_intensity_km_per_mol": 462, "total_intensity_km_per_mol": 1431, "highest_polar_longitudinal_frequency_cm-1": 329, "lines": [{"frequency_cm-1": 74, "symmetry": "E (⊥ c)", "relative_intensity": 0, "raman_active": true, "kinetic_energy": "Cu 54%, Ga 19%, As 17%"}, {"frequency_cm-1": 85, "symmetry": "E (⊥ c)", "relative_intensity": 0, "raman_active": true, "kinetic_energy": "Ga 69%, S 15%"}, {"frequency_cm-1": 133, "symmetry": "B2 (∥ c)", "relative_intensity": 1, "raman_active": true, "kinetic_energy": "Cu 78%"}, {"frequency_cm-1": 192, "symmetry": "A1", "relative_intensity": null, "raman_active": true, "kinetic_energy": "Ga 72%, S 28%"}, {"frequency_cm-1": 243, "symmetry": "E (⊥ c)", "relative_intensity": 59, "raman_active": true, "kinetic_energy": "S 77%, Cu 19%", "motion": "stretches Cu–S"}, {"frequency_cm-1": 260, "symmetry": "B2 (∥ c)", "relative_intensity": 0, "raman_active": true, "kinetic_energy": "As 58%, S 31%"}, {"frequency_cm-1": 274, "symmetry": "E (⊥ c)", "relative_intensity": 100, "raman_active": true, "kinetic_energy": "As 50%, Ga 47%"}, {"frequency_cm-1": 303, "symmetry": "E (⊥ c)", "relative_intensity": 76, "raman_active": true, "kinetic_energy": "S 77%, Ga 20%", "motion": "stretches Ga–S"}, {"frequency_cm-1": 305, "symmetry": "B2 (∥ c)", "relative_intensity": 72, "raman_active": true, "kinetic_energy": "S 50%, Ga 41%", "motion": "stretches Ga–S"}, {"frequency_cm-1": 349, "symmetry": "A1", "relative_intensity": null, "raman_active": true, "kinetic_energy": "S 72%, Ga 28%", "motion": "stretches Ga–S"}]}, "ground_state": {"method": "r²SCAN", "program": "dft", "energy_above_hull_meV_per_atom": 39, "magnetic_order": "none"}, "notes_on_the_results": {"notes": ["The Born charges, as means over directions and each element's atoms, are 0.86 for Cu, 2.41 for Ga, −1.83 for As and −1.93 for S. A line's dipole needn't follow from the mean Born charges, since their principal values run from −2.93 to −1.25 for S."]}, "run_times": {"this_property": ["r²SCAN DFPT Γ-point phonons, permittivity and Born charges with their ground state (6 atoms, 400 k-points, further k-points of its own for the field's response): 40 s on 16 vCPUs (AMD EPYC)."]}}